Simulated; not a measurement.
{"material": "Al₀.₈₁₂₅Ga₀.₁₈₇₅As₀.₃₁₂₅P₀.₆₈₇₅/Hg₀.₂₅Zn₀.₂₅Cd₀.₅S on Ge(110)", "family": "junctions between semiconductors of different families", "design": {"substrate": "Ge", "face": "110", "first": "Al0.8125Ga0.1875As0.3125P0.6875", "second": "Hg0.25Zn0.25Cd0.5S"}, "junction": "Al₀.₈₁₂₅Ga₀.₁₈₇₅As₀.₃₁₂₅P₀.₆₈₇₅/Hg₀.₂₅Zn₀.₂₅Cd₀.₅S on Ge(110)", "substrate": "Ge", "face": "110", "method": "VASP. Each layer is strained to the substrate's lattice and relaxed in r²SCAN+rVV10. Its band edges are HSE06's, plus the shift that spin–orbit coupling gives the valence edge in r²SCAN. A superlattice of the two, relaxed in r²SCAN, lines them up. An alloy's conduction edge is the centre of its lowest unfolded valley. Its valence edge comes from the centre of its cell's three top levels, split again by the standard three-band formula, with its parents' calculated splitting under this strain and the cell's own strength of spin–orbit coupling.", "check_against_measurements": {"summary": "Against 14 measured junctions between families, the barrier for holes missed by 0.38 eV on average and by up to 0.75. Ten have germanium or its tin alloy as one side, six of them from one laboratory, and all ten steps came out too large in size. Only two join a III–V to a II–VI, and both came out about 0.2 eV too small. The other two, with silicon and copper chloride, came out 0.6 eV too small, and silicon-rich layers were left out of these rules after that was seen. Ten were measured on (001), where the offset depends on the interface's make-up, and all were calculated on (110). Barriers for electrons missed by 0.34 on average, their changes were no better than predicting none, and the gaps weren't scored.", "properties": {"barrier for holes": {"bar": "missed, with values 0.38 eV off on average against a bar of 0.34, though its error in a change is 0.17 where predicting no change has 0.49", "least_change_taken_as_resolved": "0.65 eV"}}, "failed": {"barrier for electrons": "an error in a change of 0.34 eV, against a bar of 0.17 and 0.33 for predicting no change"}}, "limits": "The atoms are at rest and the interfaces abrupt. Each layer is taken as coherent and uniform, whether or not it could be grown so. This method's gaps are mostly too small, by up to about 0.3 eV in cubic III–V compounds, 0.5 in cubic II–VI ones and 0.9 in ZnO, so it can close a narrow gap that is really open. Real interfaces between families mix and dope each other, which is left out. Against the centre of the top levels in cells of 256 atoms, in r²SCAN without spin–orbit coupling, an alloy's valence edge was mostly within 0.04 eV, but up to 0.12 too low in alloys of very unlike anions, whose highest, partly localised level lay up to 0.18 above it. The small cell also mixes the valleys, so the conduction edge can lie 0.3 eV above the cell's lowest level, and is then uncertain by about 0.1.", "definition": "A barrier is the step in energy that a carrier meets in passing from the first layer into the second, as the mean of the superlattice's two interfaces. For electrons it is the second layer's conduction edge less the first's, and for holes the first layer's valence edge less the second's.", "barriers_eV": {"HSE06": {"electrons": -0.802, "holes": 0.596}, "HSE06 with spin–orbit coupling": {"electrons": -0.802, "holes": 0.605}}, "alignment_as_calculated": "of type II, with electrons in the second layer and holes in the first, whose edges lie 1.18 eV apart, though its smaller barrier is near enough to zero for the method's error to change the type", "first_layer": {"material": "Al0.8125Ga0.1875As0.3125P0.6875", "cell": "one special quasirandom structure of 32 atoms", "unstrained_a_by_Vegards_law_A": 5.522, "mean_strain_in_plane_percent": 2.32, "strain_along_growth_axis_percent": -1.23, "mean_tensile_stress_in_plane_GPa": 4.1, "mean_bond_lengths_A": {"Al–As": 2.458, "Al–P": 2.401, "Ga–As": 2.467, "Ga–P": 2.399}, "band_gap_eV": {"HSE06": 2.002, "HSE06 with spin–orbit coupling": 1.985}, "HSE06_valleys_above_conduction_edge_eV": {"X": [0.0, 0.0, 0.02], "Δ": [0.12, 0.12, 0.14], "L": [0.64, 0.62, 0.93, 0.93], "Γ": [0.87]}, "splitting_of_top_two_valence_bands_from_its_parents_under_this_strain_eV": 0.227, "small_cells_own_highest_level_above_the_valence_edge_eV": 0.02, "structure_before_relaxing": {"cell_A": [[7.99, 0.0, 0.0], [0.0, 11.3, 0.0], [0.0, 0.0, 7.703]], "symbols": ["Al", "P", "Al", "As", "Ga", "As", "Al", "P", "Al", "P", "Al", "P", "Ga", "P", "Al", "P", "Al", "P", "Al", "As", "Al", "P", "Al", "As", "Al", "P", "Al", "P", "Ga", "As", "Al", "P"], "positions_A": [[0.0, 0.0, 0.963], [0.0, 1.412, 2.888], [1.998, 2.825, 2.888], [1.998, 4.238, 0.963], [0.0, 0.0, 4.814], [0.0, 1.412, 6.74], [1.998, 2.825, 6.74], [1.998, 4.238, 4.814], [0.0, 5.65, 0.963], [0.0, 7.062, 2.888], [1.998, 8.475, 2.888], [1.998, 9.888, 0.963], [0.0, 5.65, 4.814], [0.0, 7.062, 6.74], [1.998, 8.475, 6.74], [1.998, 9.888, 4.814], [3.995, 0.0, 0.963], [3.995, 1.412, 2.888], [5.993, 2.825, 2.888], [5.993, 4.238, 0.963], [3.995, 0.0, 4.814], [3.995, 1.412, 6.74], [5.993, 2.825, 6.74], [5.993, 4.238, 4.814], [3.995, 5.65, 0.963], [3.995, 7.062, 2.888], [5.993, 8.475, 2.888], [5.993, 9.888, 0.963], [3.995, 5.65, 4.814], [3.995, 7.062, 6.74], [5.993, 8.475, 6.74], [5.993, 9.888, 4.814]]}, "structure_after_relaxing": {"cell_A": [[7.99, 0.0, 0.0], [0.0, 11.3, 0.0], [0.0, 0.0, 7.713]], "symbols": ["Al", "P", "Al", "As", "Ga", "As", "Al", "P", "Al", "P", "Al", "P", "Ga", "P", "Al", "P", "Al", "P", "Al", "As", "Al", "P", "Al", "As", "Al", "P", "Al", "P", "Ga", "As", "Al", "P"], "positions_A": [[0.007, -0.056, 1.011], [0.008, 1.39, 2.895], [1.993, 2.769, 2.932], [1.994, 4.251, 0.978], [0.0, -0.057, 4.775], [0.008, 1.397, 6.747], [2.042, 2.815, 6.706], [1.999, 4.249, 4.805], [0.002, 5.71, 0.966], [0.007, 7.109, 2.898], [2.0, 8.473, 2.896], [1.998, 9.897, 0.979], [0.043, 5.675, 4.818], [0.008, 7.11, 6.743], [1.954, 8.518, 6.745], [1.998, 9.899, 4.806], [3.988, -0.026, 0.967], [3.987, 1.389, 2.899], [5.998, 2.729, 2.894], [5.996, 4.251, 0.98], [3.995, -0.033, 4.817], [3.985, 1.387, 6.742], [5.946, 2.775, 6.748], [5.992, 4.25, 4.806], [3.993, 5.68, 1.013], [3.988, 7.113, 2.899], [5.99, 8.465, 2.902], [5.993, 9.896, 0.978], [3.953, 5.651, 4.774], [3.989, 7.115, 6.744], [6.038, 8.509, 6.739], [5.992, 9.899, 4.806]]}}, "second_layer": {"material": "Hg0.25Zn0.25Cd0.5S", "cell": "one special quasirandom structure of 32 atoms", "unstrained_a_by_Vegards_law_A": 5.751, "mean_strain_in_plane_percent": -1.76, "strain_along_growth_axis_percent": 1.76, "mean_tensile_stress_in_plane_GPa": -1.4, "mean_bond_lengths_A": {"Cd–S": 2.522, "Hg–S": 2.539, "Zn–S": 2.34}, "band_gap_eV": {"HSE06": 1.796, "HSE06 with spin–orbit coupling": 1.788}, "HSE06_valleys_above_conduction_edge_eV": {"Γ": [0.0], "L": [1.99, 1.98, 1.61, 1.65], "X": [2.44, 2.46, 2.17], "Δ": [2.52, 2.53, 2.29]}, "splitting_of_top_two_valence_bands_from_its_parents_under_this_strain_eV": 0.042, "small_cells_own_highest_level_above_the_valence_edge_eV": 0.025, "structure_before_relaxing": {"cell_A": [[7.99, 0.0, 0.0], [0.0, 11.3, 0.0], [0.0, 0.0, 8.22]], "symbols": ["Hg", "S", "Cd", "S", "Cd", "S", "Zn", "S", "Hg", "S", "Cd", "S", "Zn", "S", "Cd", "S", "Cd", "S", "Hg", "S", "Cd", "S", "Zn", "S", "Hg", "S", "Cd", "S", "Cd", "S", "Zn", "S"], "positions_A": [[0.0, 0.0, 1.028], [0.0, 1.412, 3.083], [1.998, 2.825, 3.083], [1.998, 4.238, 1.028], [0.0, 0.0, 5.138], [0.0, 1.412, 7.193], [1.998, 2.825, 7.193], [1.998, 4.238, 5.138], [0.0, 5.65, 1.028], [0.0, 7.062, 3.083], [1.998, 8.475, 3.083], [1.998, 9.888, 1.028], [0.0, 5.65, 5.138], [0.0, 7.062, 7.193], [1.998, 8.475, 7.193], [1.998, 9.888, 5.138], [3.995, 0.0, 1.028], [3.995, 1.412, 3.083], [5.993, 2.825, 3.083], [5.993, 4.238, 1.028], [3.995, 0.0, 5.138], [3.995, 1.412, 7.193], [5.993, 2.825, 7.193], [5.993, 4.238, 5.138], [3.995, 5.65, 1.028], [3.995, 7.062, 3.083], [5.993, 8.475, 3.083], [5.993, 9.888, 1.028], [3.995, 5.65, 5.138], [3.995, 7.062, 7.193], [5.993, 8.475, 7.193], [5.993, 9.888, 5.138]]}, "structure_after_relaxing": {"cell_A": [[7.99, 0.0, 0.0], [0.0, 11.3, 0.0], [0.0, 0.0, 8.276]], "symbols": ["Hg", "S", "Cd", "S", "Cd", "S", "Zn", "S", "Hg", "S", "Cd", "S", "Zn", "S", "Cd", "S", "Cd", "S", "Hg", "S", "Cd", "S", "Zn", "S", "Hg", "S", "Cd", "S", "Cd", "S", "Zn", "S"], "positions_A": [[-0.03, 0.068, 0.931], [0.001, 1.361, 3.106], [1.983, 2.905, 3.14], [1.989, 4.116, 0.914], [-0.029, 0.047, 5.235], [0.0, 1.61, 7.21], [1.98, 2.881, 7.223], [1.88, 4.237, 5.312], [-0.01, 5.705, 0.987], [-0.007, 6.86, 3.263], [1.962, 8.445, 3.133], [2.013, 9.848, 1.044], [-0.021, 5.605, 5.254], [-0.115, 7.044, 7.105], [1.962, 8.464, 7.238], [2.005, 9.893, 5.185], [4.041, 0.06, 0.943], [3.993, 1.381, 3.094], [6.003, 2.937, 3.165], [6.004, 4.097, 0.911], [4.033, 0.067, 5.233], [3.995, 1.631, 7.218], [6.007, 2.862, 7.23], [6.094, 4.226, 5.336], [4.007, 5.654, 0.945], [4.0, 6.971, 3.108], [6.026, 8.472, 3.117], [6.0, 9.731, 0.9], [3.993, 5.621, 5.225], [4.107, 7.158, 7.207], [6.02, 8.461, 7.214], [5.994, 9.784, 5.297]]}}, "superlattice_before_relaxing": {"cell_A": [[7.99, 0.0, 0.0], [0.0, 11.3, 0.0], [0.0, 0.0, 31.979]], "symbols": ["Al", "P", "Al", "As", "Ga", "As", "Al", "P", "Al", "P", "Al", "P", "Ga", "P", "Al", "P", "Al", "P", "Al", "As", "Al", "P", "Al", "As", "Al", "P", "Al", "P", "Ga", "As", "Al", "P", "Al", "P", "Al", "As", "Ga", "As", "Al", "P", "Al", "P", "Al", "P", "Ga", "P", "Al", "P", "Al", "P", "Al", "As", "Al", "P", "Al", "As", "Al", "P", "Al", "P", "Ga", "As", "Al", "P", "Hg", "S", "Cd", "S", "Cd", "S", "Zn", "S", "Hg", "S", "Cd", "S", "Zn", "S", "Cd", "S", "Cd", "S", "Hg", "S", "Cd", "S", "Zn", "S", "Hg", "S", "Cd", "S", "Cd", "S", "Zn", "S", "Hg", "S", "Cd", "S", "Cd", "S", "Zn", "S", "Hg", "S", "Cd", "S", "Zn", "S", "Cd", "S", "Cd", "S", "Hg", "S", "Cd", "S", "Zn", "S", "Hg", "S", "Cd", "S", "Cd", "S", "Zn", "S"], "positions_A": [[0.007, 11.244, 1.011], [0.008, 1.39, 2.895], [1.993, 2.769, 2.932], [1.994, 4.251, 0.978], [0.0, 11.243, 4.775], [0.008, 1.397, 6.747], [2.042, 2.815, 6.706], [1.999, 4.249, 4.805], [0.002, 5.71, 0.966], [0.007, 7.109, 2.898], [2.0, 8.473, 2.896], [1.998, 9.897, 0.979], [0.043, 5.675, 4.818], [0.008, 7.11, 6.743], [1.954, 8.518, 6.745], [1.998, 9.899, 4.806], [3.988, 11.274, 0.967], [3.987, 1.389, 2.899], [5.998, 2.729, 2.894], [5.996, 4.251, 0.98], [3.995, 11.267, 4.817], [3.985, 1.387, 6.742], [5.946, 2.775, 6.748], [5.992, 4.25, 4.806], [3.993, 5.68, 1.013], [3.988, 7.113, 2.899], [5.99, 8.465, 2.902], [5.993, 9.896, 0.978], [3.953, 5.651, 4.774], [3.989, 7.115, 6.744], [6.038, 8.509, 6.739], [5.992, 9.899, 4.806], [0.007, 11.244, 8.724], [0.008, 1.39, 10.608], [1.993, 2.769, 10.645], [1.994, 4.251, 8.691], [0.0, 11.243, 12.488], [0.008, 1.397, 14.46], [2.042, 2.815, 14.419], [1.999, 4.249, 12.518], [0.002, 5.71, 8.679], [0.007, 7.109, 10.611], [2.0, 8.473, 10.609], [1.998, 9.897, 8.692], [0.043, 5.675, 12.531], [0.008, 7.11, 14.456], [1.954, 8.518, 14.458], [1.998, 9.899, 12.519], [3.988, 11.274, 8.68], [3.987, 1.389, 10.612], [5.998, 2.729, 10.607], [5.996, 4.251, 8.693], [3.995, 11.267, 12.53], [3.985, 1.387, 14.455], [5.946, 2.775, 14.461], [5.992, 4.25, 12.519], [3.993, 5.68, 8.726], [3.988, 7.113, 10.612], [5.99, 8.465, 10.615], [5.993, 9.896, 8.691], [3.953, 5.651, 12.487], [3.989, 7.115, 14.457], [6.038, 8.509, 14.452], [5.992, 9.899, 12.519], [7.961, 0.068, 16.357], [0.001, 1.361, 18.532], [1.983, 2.905, 18.566], [1.989, 4.116, 16.34], [7.961, 0.047, 20.661], [0.0, 1.61, 22.636], [1.98, 2.881, 22.649], [1.88, 4.237, 20.738], [7.981, 5.705, 16.413], [7.983, 6.86, 18.689], [1.962, 8.445, 18.56], [2.013, 9.848, 16.47], [7.97, 5.605, 20.68], [7.876, 7.044, 22.531], [1.962, 8.464, 22.664], [2.005, 9.893, 20.611], [4.041, 0.06, 16.369], [3.993, 1.381, 18.52], [6.003, 2.937, 18.591], [6.004, 4.097, 16.337], [4.033, 0.067, 20.659], [3.995, 1.631, 22.644], [6.007, 2.862, 22.656], [6.094, 4.226, 20.762], [4.007, 5.654, 16.371], [4.0, 6.971, 18.534], [6.026, 8.472, 18.543], [6.0, 9.731, 16.326], [3.993, 5.621, 20.651], [4.107, 7.158, 22.633], [6.02, 8.461, 22.64], [5.994, 9.784, 20.723], [7.961, 0.068, 24.634], [0.001, 1.361, 26.809], [1.983, 2.905, 26.843], [1.989, 4.116, 24.616], [7.961, 0.047, 28.937], [0.0, 1.61, 30.912], [1.98, 2.881, 30.926], [1.88, 4.237, 29.015], [7.981, 5.705, 24.689], [7.983, 6.86, 26.966], [1.962, 8.445, 26.836], [2.013, 9.848, 24.747], [7.97, 5.605, 28.957], [7.876, 7.044, 30.808], [1.962, 8.464, 30.94], [2.005, 9.893, 28.888], [4.041, 0.06, 24.645], [3.993, 1.381, 26.797], [6.003, 2.937, 26.868], [6.004, 4.097, 24.613], [4.033, 0.067, 28.935], [3.995, 1.631, 30.921], [6.007, 2.862, 30.933], [6.094, 4.226, 29.038], [4.007, 5.654, 24.647], [4.0, 6.971, 26.811], [6.026, 8.472, 26.82], [6.0, 9.731, 24.602], [3.993, 5.621, 28.927], [4.107, 7.158, 30.91], [6.02, 8.461, 30.916], [5.994, 9.784, 29.0]]}, "superlattice_after_relaxing": {"cell_A": [[7.99, 0.0, 0.0], [0.0, 11.3, 0.0], [0.0, 0.0, 31.979]], "symbols": ["Al", "P", "Al", "As", "Ga", "As", "Al", "P", "Al", "P", "Al", "P", "Ga", "P", "Al", "P", "Al", "P", "Al", "As", "Al", "P", "Al", "As", "Al", "P", "Al", "P", "Ga", "As", "Al", "P", "Al", "P", "Al", "As", "Ga", "As", "Al", "P", "Al", "P", "Al", "P", "Ga", "P", "Al", "P", "Al", "P", "Al", "As", "Al", "P", "Al", "As", "Al", "P", "Al", "P", "Ga", "As", "Al", "P", "Hg", "S", "Cd", "S", "Cd", "S", "Zn", "S", "Hg", "S", "Cd", "S", "Zn", "S", "Cd", "S", "Cd", "S", "Hg", "S", "Cd", "S", "Zn", "S", "Hg", "S", "Cd", "S", "Cd", "S", "Zn", "S", "Hg", "S", "Cd", "S", "Cd", "S", "Zn", "S", "Hg", "S", "Cd", "S", "Zn", "S", "Cd", "S", "Cd", "S", "Hg", "S", "Cd", "S", "Zn", "S", "Hg", "S", "Cd", "S", "Cd", "S", "Zn", "S"], "positions_A": [[-0.009, 11.382, 0.976], [0.007, 1.543, 2.843], [2.0, 2.917, 2.881], [2.004, 4.366, 0.914], [0.005, 11.383, 4.717], [0.01, 1.546, 6.683], [2.045, 2.963, 6.665], [2.002, 4.394, 4.76], [-0.015, 5.748, 0.942], [0.011, 7.251, 2.809], [2.002, 8.63, 2.865], [2.0, 10.111, 1.02], [0.047, 5.823, 4.746], [0.011, 7.252, 6.68], [1.956, 8.66, 6.716], [2.001, 10.036, 4.787], [4.015, 11.388, 0.964], [3.996, 1.534, 2.863], [5.997, 2.87, 2.868], [5.994, 4.328, 0.93], [3.997, 11.405, 4.772], [3.989, 1.535, 6.69], [5.949, 2.925, 6.712], [5.994, 4.403, 4.77], [4.018, 5.758, 0.972], [3.991, 7.257, 2.814], [5.996, 8.615, 2.843], [6.003, 10.016, 0.91], [3.953, 5.801, 4.701], [3.992, 7.26, 6.676], [6.041, 8.652, 6.693], [5.996, 10.037, 4.761], [0.008, 11.393, 8.654], [0.009, 1.54, 10.532], [1.997, 2.911, 10.619], [1.997, 4.395, 8.659], [-0.0, 11.387, 12.396], [0.005, 1.622, 14.279], [2.064, 2.948, 14.427], [2.003, 4.392, 12.509], [0.004, 5.855, 8.612], [0.009, 7.261, 10.538], [2.002, 8.625, 10.572], [2.0, 10.047, 8.657], [0.044, 5.799, 12.427], [0.01, 7.274, 14.288], [1.951, 8.624, 14.392], [2.001, 10.059, 12.493], [3.992, 11.422, 8.624], [3.99, 1.535, 10.55], [5.998, 2.873, 10.59], [5.999, 4.395, 8.669], [3.997, 11.434, 12.472], [3.984, 1.557, 14.361], [5.921, 2.902, 14.477], [5.991, 4.392, 12.524], [3.997, 5.825, 8.651], [3.99, 7.266, 10.525], [5.992, 8.617, 10.577], [5.995, 10.043, 8.649], [3.955, 5.777, 12.367], [3.988, 7.291, 14.264], [6.042, 8.607, 14.398], [5.991, 10.054, 12.501], [7.991, 0.1, 16.272], [0.001, 1.174, 18.591], [1.966, 2.738, 18.606], [1.981, 4.052, 16.409], [7.963, -0.131, 20.725], [0.001, 1.427, 22.707], [1.978, 2.708, 22.701], [1.877, 4.061, 20.79], [7.992, 5.816, 16.241], [7.979, 6.657, 18.716], [1.957, 8.233, 18.544], [1.989, 9.663, 16.409], [7.967, 5.432, 20.717], [7.877, 6.877, 22.577], [1.961, 8.311, 22.664], [2.005, 9.713, 20.588], [3.997, -0.01, 16.338], [3.979, 1.218, 18.558], [6.007, 2.755, 18.616], [6.005, 4.069, 16.417], [4.025, -0.098, 20.702], [3.992, 1.453, 22.704], [6.009, 2.682, 22.699], [6.094, 4.044, 20.803], [3.991, 5.739, 16.236], [3.997, 6.775, 18.592], [6.023, 8.261, 18.619], [6.004, 9.651, 16.429], [3.992, 5.446, 20.719], [4.102, 6.99, 22.702], [6.019, 8.29, 22.695], [5.987, 9.616, 20.778], [7.961, -0.094, 24.728], [-0.009, 1.195, 26.907], [1.979, 2.733, 26.878], [1.983, 3.952, 24.664], [7.964, -0.126, 29.036], [0.002, 1.423, 31.07], [1.975, 2.823, 31.038], [1.876, 4.071, 29.046], [7.982, 5.553, 24.748], [7.981, 6.701, 27.038], [1.967, 8.274, 26.86], [2.011, 9.676, 24.772], [7.971, 5.46, 29.04], [7.881, 6.937, 30.938], [1.964, 8.47, 31.109], [2.005, 9.71, 28.92], [4.037, -0.106, 24.722], [3.996, 1.218, 26.882], [6.001, 2.798, 26.89], [6.004, 3.942, 24.646], [4.027, -0.107, 29.019], [3.996, 1.451, 31.056], [6.014, 2.803, 31.045], [6.096, 4.063, 29.073], [3.998, 5.493, 24.725], [3.998, 6.79, 26.907], [6.016, 8.301, 26.865], [5.998, 9.566, 24.658], [3.99, 5.473, 29.054], [4.108, 7.044, 31.061], [6.021, 8.48, 31.092], [5.991, 9.612, 29.044]]}, "run_times": ["r²SCAN+rVV10 relaxation of a strained layer in VASP, 2 runs (32 atoms): 834 to 2,313 s each on 16 vCPUs (AMD EPYC).", "r²SCAN and HSE06 levels of a strained layer in VASP, 2 runs (32 atoms): 658 to 2,097 s each on 16 vCPUs (AMD EPYC).", "r²SCAN levels of a strained layer, without and with spin–orbit coupling, in VASP, 2 runs (32 atoms): 371 to 603 s each on 16 vCPUs (AMD EPYC).", "r²SCAN relaxation of the superlattice in VASP (128 atoms): 2,813 s on 60 vCPUs (AMD EPYC)."]}